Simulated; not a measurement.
{"formula": "MgS2O7", "space_group": "P-1", "property": "Bader charges", "method": {"name": "r²SCAN, with Bader's analysis of the density", "program": "our DFT code", "known_error": "In our tests on over 100 crystals, our DFT code's and VASP's mean charges of an element differed by 0.01 e in the median, and by about 0.3 e at most, in perchlorates, where our DFT code's match a calculation with all the electrons."}, "notes": ["Sites are numbered by element in the order of the structure's list, and are given only where an element's atoms differ by 0.05 e or more.", "A Bader charge is not an oxidation state: in a salt it's usually smaller, and in an alloy it also counts how the atoms share the space.", "Our own script averages the atoms' charges, and gives any maximum of the density on a bond between two like atoms of a non-metal or metalloid to those atoms.", "The remaining notes are on the crystal's structure and ground state.", "The gap in r²SCAN is typically 20 to 30% too narrow, by our tests."], "values": {"mean_charges_e": {"Mg": 1.8, "S": 4.05, "O": -1.41}, "charges_of_unlike_sites_e": {"O1": -1.44, "O2": -1.43, "O3": -1.43, "O4": -1.28, "O5": -1.44, "O6": -1.44, "O7": -1.44}, "mean_basin_volumes_Å3": {"Mg": 4.6, "S": 3.6, "O": 16.2}}, "structure": {"cell": {"a": 4.911, "b": 6.982, "c": 8.237, "alpha": 92.44, "beta": 94.7, "gamma": 105.99}, "sites": [["Mg", "1a", 0, 0, 0], ["Mg", "1h", 0.5, 0.5, 0.5], ["S", "2i", 0.0043, 0.643, 0.2662], ["S", "2i", 0.3685, 0.7505, 0.811], ["O", "2i", 0.0884, 0.8077, 0.1646], ["O", "2i", 0.1578, 0.3212, 0.6025], ["O", "2i", 0.1584, 0.8591, 0.8199], ["O", "2i", 0.2169, 0.5243, 0.8622], ["O", "2i", 0.2328, 0.558, 0.3148], ["O", "2i", 0.3974, 0.1893, 0.063], ["O", "2i", 0.4467, 0.7294, 0.647]], "relaxed_in": "r²SCAN", "starting_structure": "a calculated one from the Materials Project"}, "ground_state": {"method": "r²SCAN", "program": "our DFT code", "energy_above_hull_meV_per_atom": 0, "magnetic_order": "none"}, "notes_on_the_results": {"notes": ["The basins leave out 7% of the cell, where the density is under 0.001 electrons per bohr³."]}, "run_times": {"this_property": ["Our DFT code, r²SCAN single point with Bader charges (20 atoms, 160 k-points): 12 s on 16 vCPUs (AMD EPYC)."]}}